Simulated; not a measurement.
{"formula": "LaCuO2", "space_group": "R-3m", "property": "spin–orbit splittings at the band edges", "method": {"name": "r²SCAN with spin–orbit coupling", "program": "dft", "known_error": "In our tests on 11 semiconductors with no atom heavier than tellurium, r²SCAN's split-off energies were typically 5% under the measured ones (in Carrier and Wei, arXiv:cond-mat/0403409), while its gaps are usually too narrow, and its spin splittings have had only one test against measurement (Sakano et al., arXiv:1205.3005)."}, "notes": ["The bands, and so the gap, were made self-consistent with spin–orbit coupling, with no atom moved.", "The crystal has an inversion, which with time reversal keeps every level twofold, so no band's spins are split.", "Coordinates of k are in the reciprocal axes of the conventional cell.", "The remaining notes are on the crystal's structure and ground state.", "r²SCAN binds monovalent Cu in oxides too weakly against divalent Cu and the metal, by about 0.1 eV for each Cu atom in our test against measurement. So it makes Cu₂O unstable against CuO and Cu, though the real one is stable.", "r²SCAN puts Cu's and Ag's filled d levels too high, so such a compound's gap is typically 0.8 to 1.5 eV too narrow, and can close."], "values": {"r²SCAN_gap_without_the_coupling_eV": 2.74, "r²SCAN_gap_with_the_coupling_eV": 2.68, "valence_top_at": "zone-boundary point k = (0, 0, 1.5)", "conduction_bottom_at": "zone-boundary point k = (0.5, 0, 0.5)", "valence_spin_splitting_meV": 0, "valence_spin_splitting_coefficient_α_eV_Å": 0, "conduction_spin_splitting_meV": 0, "conduction_spin_splitting_coefficient_α_eV_Å": 0}, "structure": {"cell": {"a": 3.852, "c": 16.89}, "sites": [["La", "3a", 0, 0, 0], ["Cu", "3b", 0, 0, 0.5], ["O", "6c", 0, 0, 0.3937]], "relaxed_in": "r²SCAN", "starting_structure": "a measured one from the Crystallography Open Database"}, "ground_state": {"method": "r²SCAN", "program": "dft", "energy_above_hull_meV_per_atom": 19, "magnetic_order": "none"}, "notes_on_the_results": {"notes": ["Without the coupling, neither edge is a threefold level that lies clear of the other bands, so no split-off energy is given."]}, "run_times": {"this_property": ["r²SCAN+SOC single point with band energies (4 atoms, 196 k-points, with a search for the band edges): 27 s on 4 vCPUs (AMD EPYC)."]}}